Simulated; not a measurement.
{"formula": "IrTe5", "space_group": "C2/m", "property": "optical response and colour of a metal", "method": {"name": "r²SCAN+rVV10", "program": "dft", "known_error": "In our tests on 21 metals, its reflectance near 633 nm missed the measured one by 4 percentage points in the median, but by 19 to 28 in copper, TiN and AuAl₂, and in an earlier test by 38 in VN."}, "notes": ["The spectrum is that of independent particles, without local fields or spin–orbit coupling. The free electrons' damping isn't calculated, but taken as 0.1 eV. The transitions between bands are smeared by 0.1 eV, and their lifetimes, which would smooth peaks and dips, are left out.", "A reflectance is a flat surface's at normal incidence, and the colour is that of its mirror reflection in daylight. They and ε are means over polarisations. The film is free-standing and has that mean ε, and the sunlight is AM1.5G. The sphere is far smaller than the wavelength, and a value for a range is a mean over photon energy.", "The lowest plasmon is taken as the first energy at which ε₁ rises through zero with an ε₂ under 2, or under 5 if that zero is sharp. The strongest peak of energy loss can lie far higher. Over 8 eV ε₁ often grazes zero, so the plasmon can be many eV wide, and another zero could have counted. Its energy hasn't been tested against measurement."], "structure": {"cell": {"a": 12.631, "b": 4.062, "c": 7.696, "beta": 121.03}, "sites": [["Ir", "2a", 0, 0, 0], ["Te", "2d", 0, 0.5, 0.5], ["Te", "4i", 0.1546, 0, 0.8617], ["Te", "4i", 0.3758, 0, 0.7474]], "relaxed_in": "r²SCAN+rVV10", "starting_structure": "a calculated one from the Alexandria database"}, "values": {"unscreened_plasma_energy_of_free_electrons_eV": 4.76, "least_unscreened_plasma_energy_over_polarisations_eV": 4.53, "polarisation_of_plasmon_and_onset": "none, as they are those of the mean ε", "lowest_plasmon_eV": 18.63, "interband_onset_eV": null, "reflectance_percent": {"450 nm": 57, "550 nm": 62, "633 nm": 62, "650 nm": 62}, "permittivity_at_633_nm": {"ε1": -8.2, "ε2": 20}, "interband_ε2": {"0.5 eV": 81, "0.75 eV": 44, "1 eV": 45, "1.25 eV": 35, "1.5 eV": 27, "2 eV": 19, "3 eV": 11, "5 eV": 5.2}, "plasmonic_quality_−ε1/ε2_at_633_nm": 0.41, "colour_CIELAB": {"L*": 83, "a*": -1, "b*": 4, "C*": 4}, "sunlight_absorbed_by_an_opaque_piece_percent": 34, "daylight_through_a_10_nm_film_percent": 24, "width_of_hyperbolic_range_eV": 0.0, "absorption_of_a_small_sphere_in_water_um2_per_um3": {"400 to 700 nm": 18, "700 to 1350 nm": 4.2}, "mean_interband_ε2_from_800_to_2500_nm": 43}, "ground_state": {"method": "r²SCAN+rVV10", "program": "dft", "energy_above_hull_meV_per_atom": 65, "magnetic_order": "none"}, "notes_on_the_results": {"notes": ["The free electrons' plasma energy is 4.76 eV (4.9 at 19° from c, 4.8 along b and 4.5 at 12° from a). With the transitions between bands, the lowest plasmon lies at 18.63 eV, where the mean ε₁ rises through zero and ε₂, with the free electrons' part, is 0.37.", "The mean ε₂ of the transitions between bands is already over 1 at 0.3 eV, the lowest energy that is looked at, so no onset is given. A clear window, in which it stays under 1 just above the plasmon, is looked for only where the plasmon lies under 5 eV.", "At 633 nm, by axis, ε is −16 + 20i nearly perpendicular to the ab plane, −7.4 + 24i at 5° from a and −1.5 + 15i along b. Depending on the polarisation, the reflectance runs from 51 to 69%, a contrast of 18 points.", "The absorption of a small sphere of it in water has no strong, clear peak between 0.5 and 5 eV, but rises to 94 μm² per μm³ by 5 eV. The sphere's plasmon needs ε₁ near −3.5 and a small ε₂.", "From 6.48 eV to 7.68 eV, ε₁ is negative for one polarisation and positive for another, and that is the widest of several such stretches. But to count as hyperbolic it has to be larger in size than ε₂ in both, and no such range is 0.05 eV wide. Within that stretch it comes nearest at 6.92 eV, where ε is −1.6 + 4.1i at 6° from c and 0.63 + 4.2i nearly perpendicular to the bc plane."]}, "run_times": {"this_property": ["r²SCAN+rVV10 single point with independent-particle optics (6 atoms, 384 k-points, 52 empty bands, k·p interpolation between the k-points): 72 min on 4 vCPUs (AMD EPYC)."]}}